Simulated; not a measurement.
{"series": "Core levels after adsorption of Hf(NEtMe)4 on the close-packed faces of bare metals", "what_changes": "the metal", "about": "These values are gathered from the members' own records, and the series may have further members that aren't given here. A pair of members is compared in the methods that have both. The methods disagree on it if two put it in opposite orders, each by more than any stated margin, and it's otherwise too close to tell if one is within that margin. Signs are counted likewise. A percentage is null where the mean size is within the margin. Agreement between methods doesn't show that they're right.", "quantities": [{"quantity": "Hf 4f7/2 binding energy from the Fermi level, in eV", "methods_and_checks": ["Plane-wave PAW DFT in VASP 6.6.1, as the difference of total energies with and without a core hole, corrected on a surface for the hole's periodic images. Each functional takes the same structure, which r²SCAN+rVV10 in our DFT code relaxed, mostly from a learned potential's proposal. Each element's binding energies are tied to one measured line, so the functionals' agreement on their size shows little, and it's their changes between members that test them. The runs have a frozen core, and on our test molecules r²SCAN's 2p shifts of Al, Si, P and S were on average 6 to 7% larger than all-electron PySCF's, by up to 0.6 eV, and some metals' were off by as large a share or more. A small shift whose initial- and final-state parts nearly cancel can be off by a larger one. A member with unlike atoms of an element gives the sort that its note names. Unless the quantity names an element, that atom can be of another element from one member to the next, as the one that binds comes first. Outside metals each face has its own zero, its vacuum level, so a change of binding energy between faces includes that of their potentials, and spectra wouldn't show it as it stands. Members can differ in their site and coverage, and their own records have the known errors."], "members": [{"member": "bare Al(111)", "note": "4f7/2 of Hf in Hf(NEtMe)4, bonded to 4 N, and to 2 Al of the surface; its sort is unchecked against measurements", "r²SCAN": 15.92, "RPBE": 15.79, "PBEsol": 15.67}, {"member": "bare Cu(111)", "note": "4f7/2 of Hf in Hf(NEtMe)4, bonded to 4 N, and to Cu of the surface; its sort is unchecked against measurements", "r²SCAN": 15.61, "RPBE": 15.48, "PBEsol": 15.29}, {"member": "bare Mo(110)", "note": "4f7/2 of Hf in Hf(NEtMe)4, bonded to 4 N; its sort is unchecked against measurements", "r²SCAN": 15.33, "RPBE": 15.23, "PBEsol": 15.12}, {"member": "bare Ru(0001)", "note": "4f7/2 of Hf in Hf(NEtMe)4, bonded to 4 N, and to 2 Ru of the surface; its sort is unchecked against measurements", "r²SCAN": 15.22, "RPBE": 15.1, "PBEsol": 14.97}, {"member": "bare W(110)", "note": "4f7/2 of Hf in Hf(NEtMe)4, bonded to 4 N; its sort is unchecked against measurements", "r²SCAN": 15.17, "RPBE": 15.07, "PBEsol": 14.96}, {"member": "bare Ir(111)", "note": "4f7/2 of Hf in Hf(NEtMe)4, bonded to 4 N, and to 2 Ir of the surface; its own record has a doubt; its sort is unchecked against measurements", "r²SCAN": 15.21, "RPBE": 15.11, "PBEsol": 14.97}], "agreement": {"margin": 0.1, "all methods": {"on_each_member's_sign": {"agree": 6, "disagree": 0}, "on_each_pair's_order": {"agree": 12, "disagree": 0, "too_close_to_tell": 3}}, "RPBE against r²SCAN": {"on_each_member's_sign": {"agree": 6, "disagree": 0}, "on_each_pair's_order": {"agree": 12, "disagree": 0, "too_close_to_tell": 3}, "mean_difference": -0.113, "mean_absolute_difference_as_percent_of_the_mean_size": 0.7, "mean_absolute_difference_in_changes_between_members_as_percent_of_their_mean_size": 5.1}, "PBEsol against r²SCAN": {"on_each_member's_sign": {"agree": 6, "disagree": 0}, "on_each_pair's_order": {"agree": 12, "disagree": 0, "too_close_to_tell": 3}, "mean_difference": -0.247, "mean_absolute_difference_as_percent_of_the_mean_size": 1.6, "mean_absolute_difference_in_changes_between_members_as_percent_of_their_mean_size": 13.4}}}, {"quantity": "shift from free Hf(NEtMe)4's Hf bonded to 4 N, in eV", "methods_and_checks": ["Plane-wave PAW DFT in VASP 6.6.1, as the difference of total energies with and without a core hole, corrected on a surface for the hole's periodic images. Each functional takes the same structure, which r²SCAN+rVV10 in our DFT code relaxed, mostly from a learned potential's proposal. Each element's binding energies are tied to one measured line, so the functionals' agreement on their size shows little, and it's their changes between members that test them. The runs have a frozen core, and on our test molecules r²SCAN's 2p shifts of Al, Si, P and S were on average 6 to 7% larger than all-electron PySCF's, by up to 0.6 eV, and some metals' were off by as large a share or more. A small shift whose initial- and final-state parts nearly cancel can be off by a larger one. A member with unlike atoms of an element gives the sort that its note names. Unless the quantity names an element, that atom can be of another element from one member to the next, as the one that binds comes first. Outside metals each face has its own zero, its vacuum level, so a change of binding energy between faces includes that of their potentials, and spectra wouldn't show it as it stands. Members can differ in their site and coverage, and their own records have the known errors."], "members": [{"member": "bare Al(111)", "note": "4f7/2 of Hf in Hf(NEtMe)4, bonded to 4 N, and to 2 Al of the surface; counted from free Hf(NEtMe)4's Hf bonded to 4 N; its sort is unchecked against measurements", "r²SCAN": -0.15, "RPBE": -0.19, "PBEsol": -0.09}, {"member": "bare Cu(111)", "note": "4f7/2 of Hf in Hf(NEtMe)4, bonded to 4 N, and to Cu of the surface; counted from free Hf(NEtMe)4's Hf bonded to 4 N; its sort is unchecked against measurements", "r²SCAN": 0.32, "RPBE": 0.15, "PBEsol": 0.35}, {"member": "bare Mo(110)", "note": "4f7/2 of Hf in Hf(NEtMe)4, bonded to 4 N; counted from free Hf(NEtMe)4's Hf bonded to 4 N; its sort is unchecked against measurements", "r²SCAN": -0.17, "RPBE": -0.26, "PBEsol": 0.0}, {"member": "bare Ru(0001)", "note": "4f7/2 of Hf in Hf(NEtMe)4, bonded to 4 N, and to 2 Ru of the surface; counted from free Hf(NEtMe)4's Hf bonded to 4 N; its sort is unchecked against measurements", "r²SCAN": 0.13, "RPBE": 0.03, "PBEsol": 0.28}, {"member": "bare W(110)", "note": "4f7/2 of Hf in Hf(NEtMe)4, bonded to 4 N; counted from free Hf(NEtMe)4's Hf bonded to 4 N; its sort is unchecked against measurements", "r²SCAN": -0.05, "RPBE": -0.18, "PBEsol": 0.02}, {"member": "bare Ir(111)", "note": "4f7/2 of Hf in Hf(NEtMe)4, bonded to 4 N, and to 2 Ir of the surface; counted from free Hf(NEtMe)4's Hf bonded to 4 N; its own record has a doubt; its sort is unchecked against measurements", "r²SCAN": 0.63, "RPBE": 0.52, "PBEsol": 0.75}], "agreement": {"margin": 0.1, "all methods": {"on_each_member's_sign": {"agree": 2, "disagree": 0, "too_close_to_tell": 4}, "on_each_pair's_order": {"agree": 11, "disagree": 0, "too_close_to_tell": 4}}, "RPBE against r²SCAN": {"on_each_member's_sign": {"agree": 4, "disagree": 0, "too_close_to_tell": 2}, "on_each_pair's_order": {"agree": 12, "disagree": 0, "too_close_to_tell": 3}, "mean_difference": -0.107, "mean_absolute_difference_as_percent_of_the_mean_size": 44.1, "mean_absolute_difference_in_changes_between_members_as_percent_of_their_mean_size": 14.0}, "PBEsol against r²SCAN": {"on_each_member's_sign": {"agree": 3, "disagree": 0, "too_close_to_tell": 3}, "on_each_pair's_order": {"agree": 11, "disagree": 0, "too_close_to_tell": 4}, "mean_difference": 0.1, "mean_absolute_difference_as_percent_of_the_mean_size": 41.4, "mean_absolute_difference_in_changes_between_members_as_percent_of_their_mean_size": 18.2}}}, {"quantity": "N 1s binding energy from the Fermi level, in eV", "methods_and_checks": ["Plane-wave PAW DFT in VASP 6.6.1, as the difference of total energies with and without a core hole, corrected on a surface for the hole's periodic images. Each functional takes the same structure, which r²SCAN+rVV10 in our DFT code relaxed, mostly from a learned potential's proposal. Each element's binding energies are tied to one measured line, so the functionals' agreement on their size shows little, and it's their changes between members that test them. The runs have a frozen core, and on our test molecules r²SCAN's 2p shifts of Al, Si, P and S were on average 6 to 7% larger than all-electron PySCF's, by up to 0.6 eV, and some metals' were off by as large a share or more. A small shift whose initial- and final-state parts nearly cancel can be off by a larger one. A member with unlike atoms of an element gives the sort that its note names. Unless the quantity names an element, that atom can be of another element from one member to the next, as the one that binds comes first. Outside metals each face has its own zero, its vacuum level, so a change of binding energy between faces includes that of their potentials, and spectra wouldn't show it as it stands. Members can differ in their site and coverage, and their own records have the known errors."], "members": [{"member": "bare Al(111)", "note": "1s of N in Hf(NEtMe)4, bonded to 2 C and Hf, and to Al of the surface; its sort is unchecked against measurements", "r²SCAN": 398.7, "RPBE": 398.69, "PBEsol": 398.84}, {"member": "bare Cu(111)", "note": "1s of N in Hf(NEtMe)4, bonded to 2 C and Hf, and to Cu of the surface; its sort is unchecked against measurements", "r²SCAN": 398.12, "RPBE": 398.16, "PBEsol": 398.26}, {"member": "bare Mo(110)", "note": "1s of N in Hf(NEtMe)4, bonded to 2 C and Hf, and to Mo of the surface; its sort is unchecked against measurements", "r²SCAN": 398.65, "RPBE": 398.67, "PBEsol": 398.81}, {"member": "bare Ru(0001)", "note": "1s of N in Hf(NEtMe)4, bonded to 2 C and Hf, and to Ru of the surface; its sort is unchecked against measurements", "r²SCAN": 398.61, "RPBE": 398.63, "PBEsol": 398.76}, {"member": "bare W(110)", "note": "1s of N in Hf(NEtMe)4, bonded to 2 C and Hf, and to W of the surface; its sort is unchecked against measurements", "r²SCAN": 398.63, "RPBE": 398.66, "PBEsol": 398.8}, {"member": "bare Ir(111)", "note": "1s of N in Hf(NEtMe)4, bonded to 2 C and Hf, and to Ir of the surface; its own record has a doubt; its sort is unchecked against measurements", "r²SCAN": 397.87, "RPBE": 397.95, "PBEsol": 398.11}], "agreement": {"margin": 0.1, "all methods": {"on_each_member's_sign": {"agree": 6, "disagree": 0}, "on_each_pair's_order": {"agree": 9, "disagree": 0, "too_close_to_tell": 6}}, "RPBE against r²SCAN": {"on_each_member's_sign": {"agree": 6, "disagree": 0}, "on_each_pair's_order": {"agree": 9, "disagree": 0, "too_close_to_tell": 6}, "mean_difference": 0.03, "mean_absolute_difference_as_percent_of_the_mean_size": 0.0, "mean_absolute_difference_in_changes_between_members_as_percent_of_their_mean_size": 9.0}, "PBEsol against r²SCAN": {"on_each_member's_sign": {"agree": 6, "disagree": 0}, "on_each_pair's_order": {"agree": 9, "disagree": 0, "too_close_to_tell": 6}, "mean_difference": 0.167, "mean_absolute_difference_as_percent_of_the_mean_size": 0.0, "mean_absolute_difference_in_changes_between_members_as_percent_of_their_mean_size": 10.4}}}, {"quantity": "shift from free Hf(NEtMe)4's N bonded to 2 C and Hf, in eV", "methods_and_checks": ["Plane-wave PAW DFT in VASP 6.6.1, as the difference of total energies with and without a core hole, corrected on a surface for the hole's periodic images. Each functional takes the same structure, which r²SCAN+rVV10 in our DFT code relaxed, mostly from a learned potential's proposal. Each element's binding energies are tied to one measured line, so the functionals' agreement on their size shows little, and it's their changes between members that test them. The runs have a frozen core, and on our test molecules r²SCAN's 2p shifts of Al, Si, P and S were on average 6 to 7% larger than all-electron PySCF's, by up to 0.6 eV, and some metals' were off by as large a share or more. A small shift whose initial- and final-state parts nearly cancel can be off by a larger one. A member with unlike atoms of an element gives the sort that its note names. Unless the quantity names an element, that atom can be of another element from one member to the next, as the one that binds comes first. Outside metals each face has its own zero, its vacuum level, so a change of binding energy between faces includes that of their potentials, and spectra wouldn't show it as it stands. Members can differ in their site and coverage, and their own records have the known errors."], "members": [{"member": "bare Al(111)", "note": "1s of N in Hf(NEtMe)4, bonded to 2 C and Hf, and to Al of the surface; counted from free Hf(NEtMe)4's N bonded to 2 C and Hf; its sort is unchecked against measurements", "r²SCAN": 0.02, "RPBE": -0.03, "PBEsol": 0.02}, {"member": "bare Cu(111)", "note": "1s of N in Hf(NEtMe)4, bonded to 2 C and Hf, and to Cu of the surface; counted from free Hf(NEtMe)4's N bonded to 2 C and Hf; its sort is unchecked against measurements", "r²SCAN": 0.2, "RPBE": 0.06, "PBEsol": 0.23}, {"member": "bare Mo(110)", "note": "1s of N in Hf(NEtMe)4, bonded to 2 C and Hf, and to Mo of the surface; counted from free Hf(NEtMe)4's N bonded to 2 C and Hf; its sort is unchecked against measurements", "r²SCAN": 0.53, "RPBE": 0.42, "PBEsol": 0.61}, {"member": "bare Ru(0001)", "note": "1s of N in Hf(NEtMe)4, bonded to 2 C and Hf, and to Ru of the surface; counted from free Hf(NEtMe)4's N bonded to 2 C and Hf; its sort is unchecked against measurements", "r²SCAN": 0.91, "RPBE": 0.8, "PBEsol": 1.0}, {"member": "bare W(110)", "note": "1s of N in Hf(NEtMe)4, bonded to 2 C and Hf, and to W of the surface; counted from free Hf(NEtMe)4's N bonded to 2 C and Hf; its sort is unchecked against measurements", "r²SCAN": 0.8, "RPBE": 0.66, "PBEsol": 0.79}, {"member": "bare Ir(111)", "note": "1s of N in Hf(NEtMe)4, bonded to 2 C and Hf, and to Ir of the surface; counted from free Hf(NEtMe)4's N bonded to 2 C and Hf; its own record has a doubt; its sort is unchecked against measurements", "r²SCAN": 0.69, "RPBE": 0.62, "PBEsol": 0.82}], "agreement": {"margin": 0.1, "all methods": {"on_each_member's_sign": {"agree": 4, "disagree": 0, "too_close_to_tell": 2}, "on_each_pair's_order": {"agree": 13, "disagree": 0, "too_close_to_tell": 2}}, "RPBE against r²SCAN": {"on_each_member's_sign": {"agree": 4, "disagree": 0, "too_close_to_tell": 2}, "on_each_pair's_order": {"agree": 13, "disagree": 0, "too_close_to_tell": 2}, "mean_difference": -0.103, "mean_absolute_difference_as_percent_of_the_mean_size": 19.7, "mean_absolute_difference_in_changes_between_members_as_percent_of_their_mean_size": 10.3}, "PBEsol against r²SCAN": {"on_each_member's_sign": {"agree": 5, "disagree": 0, "too_close_to_tell": 1}, "on_each_pair's_order": {"agree": 14, "disagree": 0, "too_close_to_tell": 1}, "mean_difference": 0.0533, "mean_absolute_difference_as_percent_of_the_mean_size": 10.8, "mean_absolute_difference_in_changes_between_members_as_percent_of_their_mean_size": 15.9}}}, {"quantity": "C 1s binding energy from the Fermi level, in eV", "methods_and_checks": ["Plane-wave PAW DFT in VASP 6.6.1, as the difference of total energies with and without a core hole, corrected on a surface for the hole's periodic images. Each functional takes the same structure, which r²SCAN+rVV10 in our DFT code relaxed, mostly from a learned potential's proposal. Each element's binding energies are tied to one measured line, so the functionals' agreement on their size shows little, and it's their changes between members that test them. The runs have a frozen core, and on our test molecules r²SCAN's 2p shifts of Al, Si, P and S were on average 6 to 7% larger than all-electron PySCF's, by up to 0.6 eV, and some metals' were off by as large a share or more. A small shift whose initial- and final-state parts nearly cancel can be off by a larger one. A member with unlike atoms of an element gives the sort that its note names. Unless the quantity names an element, that atom can be of another element from one member to the next, as the one that binds comes first. Outside metals each face has its own zero, its vacuum level, so a change of binding energy between faces includes that of their potentials, and spectra wouldn't show it as it stands. Members can differ in their site and coverage, and their own records have the known errors."], "members": [{"member": "bare Al(111)", "note": "1s of C in Hf(NEtMe)4, bonded to 2 H, N and C; its sort is unchecked against measurements", "r²SCAN": 286.05, "RPBE": 286.01, "PBEsol": 286.03}, {"member": "bare Cu(111)", "note": "1s of C in Hf(NEtMe)4, bonded to 2 H, N and C; its sort is unchecked against measurements", "r²SCAN": 285.58, "RPBE": 285.58, "PBEsol": 285.52}, {"member": "bare Mo(110)", "note": "1s of C in Hf(NEtMe)4, bonded to 2 H, N and C; its sort is unchecked against measurements", "r²SCAN": 285.62, "RPBE": 285.57, "PBEsol": 285.56}, {"member": "bare Ru(0001)", "note": "1s of C in Hf(NEtMe)4, bonded to 2 H, N and C; the mean of 1 at 286.12 and 3 at 285.41 in r²SCAN; its own record has a doubt; its sort is unchecked against measurements. With a hole in every cell the work function is under 2 eV, so the species probably draws too many electrons.", "r²SCAN": 285.59, "RPBE": 285.54, "PBEsol": 285.52}, {"member": "bare W(110)", "note": "1s of C in Hf(NEtMe)4, bonded to 2 H, N and C, and to W of the surface; its sort is unchecked against measurements", "r²SCAN": 285.59, "RPBE": 285.57, "PBEsol": 285.59}, {"member": "bare Ir(111)", "note": "1s of C in Hf(NEtMe)4, bonded to 3 H and N; its own record has a doubt; its sort is unchecked against measurements", "r²SCAN": 284.53, "RPBE": 284.55, "PBEsol": 284.5}]}, {"quantity": "shift from free Hf(NEtMe)4's C bonded to 2 H, N and C, in eV", "methods_and_checks": ["Plane-wave PAW DFT in VASP 6.6.1, as the difference of total energies with and without a core hole, corrected on a surface for the hole's periodic images. Each functional takes the same structure, which r²SCAN+rVV10 in our DFT code relaxed, mostly from a learned potential's proposal. Each element's binding energies are tied to one measured line, so the functionals' agreement on their size shows little, and it's their changes between members that test them. The runs have a frozen core, and on our test molecules r²SCAN's 2p shifts of Al, Si, P and S were on average 6 to 7% larger than all-electron PySCF's, by up to 0.6 eV, and some metals' were off by as large a share or more. A small shift whose initial- and final-state parts nearly cancel can be off by a larger one. A member with unlike atoms of an element gives the sort that its note names. Unless the quantity names an element, that atom can be of another element from one member to the next, as the one that binds comes first. Outside metals each face has its own zero, its vacuum level, so a change of binding energy between faces includes that of their potentials, and spectra wouldn't show it as it stands. Members can differ in their site and coverage, and their own records have the known errors."], "members": [{"member": "bare Al(111)", "note": "1s of C in Hf(NEtMe)4, bonded to 2 H, N and C; counted from free Hf(NEtMe)4's C bonded to 2 H, N and C; its sort is unchecked against measurements", "r²SCAN": -0.69, "RPBE": -0.76, "PBEsol": -0.71}, {"member": "bare Cu(111)", "note": "1s of C in Hf(NEtMe)4, bonded to 2 H, N and C; counted from free Hf(NEtMe)4's C bonded to 2 H, N and C; its sort is unchecked against measurements", "r²SCAN": -0.39, "RPBE": -0.54, "PBEsol": -0.39}, {"member": "bare Mo(110)", "note": "1s of C in Hf(NEtMe)4, bonded to 2 H, N and C; counted from free Hf(NEtMe)4's C bonded to 2 H, N and C; its sort is unchecked against measurements", "r²SCAN": -0.56, "RPBE": -0.72, "PBEsol": -0.54}, {"member": "bare Ru(0001)", "note": "1s of C in Hf(NEtMe)4, bonded to 2 H, N and C; the mean of 1 at 0.34 and 3 at -0.35 in r²SCAN; counted from free Hf(NEtMe)4's C bonded to 2 H, N and C; its own record has a doubt; its sort is unchecked against measurements. With a hole in every cell the work function is under 2 eV, so the species probably draws too many electrons.", "r²SCAN": -0.18, "RPBE": -0.33, "PBEsol": -0.14}, {"member": "bare W(110)", "note": "1s of C in Hf(NEtMe)4, bonded to 2 H, N and C, and to W of the surface; counted from free Hf(NEtMe)4's C bonded to 2 H, N and C; its sort is unchecked against measurements", "r²SCAN": -0.33, "RPBE": -0.5, "PBEsol": -0.34}, {"member": "bare Ir(111)", "note": "1s of C in Hf(NEtMe)4, bonded to 2 H, N and C; counted from free Hf(NEtMe)4's C bonded to 2 H, N and C; its own record has a doubt; its sort is unchecked against measurements", "r²SCAN": 0.24, "RPBE": 0.15, "PBEsol": 0.34}], "agreement": {"margin": 0.1, "all methods": {"on_each_member's_sign": {"agree": 6, "disagree": 0}, "on_each_pair's_order": {"agree": 13, "disagree": 0, "too_close_to_tell": 2}}, "RPBE against r²SCAN": {"on_each_member's_sign": {"agree": 6, "disagree": 0}, "on_each_pair's_order": {"agree": 13, "disagree": 0, "too_close_to_tell": 2}, "mean_difference": -0.132, "mean_absolute_difference_as_percent_of_the_mean_size": 33.1, "mean_absolute_difference_in_changes_between_members_as_percent_of_their_mean_size": 12.1}, "PBEsol against r²SCAN": {"on_each_member's_sign": {"agree": 6, "disagree": 0}, "on_each_pair's_order": {"agree": 14, "disagree": 0, "too_close_to_tell": 1}, "mean_difference": 0.0217, "mean_absolute_difference_as_percent_of_the_mean_size": 7.9, "mean_absolute_difference_in_changes_between_members_as_percent_of_their_mean_size": 13.2}}}, {"quantity": "shift from free Hf(NEtMe)4's C bonded to 3 H and N, in eV", "methods_and_checks": ["Plane-wave PAW DFT in VASP 6.6.1, as the difference of total energies with and without a core hole, corrected on a surface for the hole's periodic images. Each functional takes the same structure, which r²SCAN+rVV10 in our DFT code relaxed, mostly from a learned potential's proposal. Each element's binding energies are tied to one measured line, so the functionals' agreement on their size shows little, and it's their changes between members that test them. The runs have a frozen core, and on our test molecules r²SCAN's 2p shifts of Al, Si, P and S were on average 6 to 7% larger than all-electron PySCF's, by up to 0.6 eV, and some metals' were off by as large a share or more. A small shift whose initial- and final-state parts nearly cancel can be off by a larger one. A member with unlike atoms of an element gives the sort that its note names. Unless the quantity names an element, that atom can be of another element from one member to the next, as the one that binds comes first. Outside metals each face has its own zero, its vacuum level, so a change of binding energy between faces includes that of their potentials, and spectra wouldn't show it as it stands. Members can differ in their site and coverage, and their own records have the known errors."], "members": [{"member": "bare Al(111)", "note": "1s of C in Hf(NEtMe)4, bonded to 3 H and N; counted from free Hf(NEtMe)4's C bonded to 3 H and N (the mean of 4 such atoms, at 290.79 eV in r²SCAN, which lie from 290.73 to 290.92); its sort is unchecked against measurements", "r²SCAN": -0.92, "RPBE": -0.98, "PBEsol": -0.93}, {"member": "bare Cu(111)", "note": "1s of C in Hf(NEtMe)4, bonded to 3 H and N; counted from free Hf(NEtMe)4's C bonded to 3 H and N (the mean of 4 such atoms, at 290.79 eV in r²SCAN, which lie from 290.73 to 290.92); its sort is unchecked against measurements", "r²SCAN": -0.62, "RPBE": -0.78, "PBEsol": -0.61}, {"member": "bare Mo(110)", "note": "1s of C in Hf(NEtMe)4, bonded to 3 H and N; counted from free Hf(NEtMe)4's C bonded to 3 H and N (the mean of 4 such atoms, at 290.79 eV in r²SCAN, which lie from 290.73 to 290.92); its sort is unchecked against measurements", "r²SCAN": -0.55, "RPBE": -0.73, "PBEsol": -0.54}, {"member": "bare Ru(0001)", "note": "1s of C in Hf(NEtMe)4, bonded to 3 H and N; counted from free Hf(NEtMe)4's C bonded to 3 H and N (the mean of 4 such atoms, at 290.79 eV in r²SCAN, which lie from 290.73 to 290.92); its sort is unchecked against measurements", "r²SCAN": -0.35, "RPBE": -0.51, "PBEsol": -0.31}, {"member": "bare W(110)", "note": "1s of C in Hf(NEtMe)4, bonded to 3 H and N; counted from free Hf(NEtMe)4's C bonded to 3 H and N (the mean of 4 such atoms, at 290.79 eV in r²SCAN, which lie from 290.73 to 290.92); its sort is unchecked against measurements", "r²SCAN": -0.41, "RPBE": -0.6, "PBEsol": -0.46}, {"member": "bare Ir(111)", "note": "1s of C in Hf(NEtMe)4, bonded to 3 H and N; counted from free Hf(NEtMe)4's C bonded to 3 H and N (the mean of 4 such atoms, at 290.79 eV in r²SCAN, which lie from 290.73 to 290.92); its own record has a doubt; its sort is unchecked against measurements", "r²SCAN": -0.7, "RPBE": -0.8, "PBEsol": -0.61}], "agreement": {"margin": 0.1, "all methods": {"on_each_member's_sign": {"agree": 6, "disagree": 0}, "on_each_pair's_order": {"agree": 10, "disagree": 0, "too_close_to_tell": 5}}, "RPBE against r²SCAN": {"on_each_member's_sign": {"agree": 6, "disagree": 0}, "on_each_pair's_order": {"agree": 11, "disagree": 0, "too_close_to_tell": 4}, "mean_difference": -0.142, "mean_absolute_difference_as_percent_of_the_mean_size": 23.9, "mean_absolute_difference_in_changes_between_members_as_percent_of_their_mean_size": 23.5}, "PBEsol against r²SCAN": {"on_each_member's_sign": {"agree": 6, "disagree": 0}, "on_each_pair's_order": {"agree": 10, "disagree": 0, "too_close_to_tell": 5}, "mean_difference": 0.015, "mean_absolute_difference_as_percent_of_the_mean_size": 5.9, "mean_absolute_difference_in_changes_between_members_as_percent_of_their_mean_size": 22.4}}}, {"quantity": "shift from free Hf(NEtMe)4's C bonded to 3 H and C, in eV", "methods_and_checks": ["Plane-wave PAW DFT in VASP 6.6.1, as the difference of total energies with and without a core hole, corrected on a surface for the hole's periodic images. Each functional takes the same structure, which r²SCAN+rVV10 in our DFT code relaxed, mostly from a learned potential's proposal. Each element's binding energies are tied to one measured line, so the functionals' agreement on their size shows little, and it's their changes between members that test them. The runs have a frozen core, and on our test molecules r²SCAN's 2p shifts of Al, Si, P and S were on average 6 to 7% larger than all-electron PySCF's, by up to 0.6 eV, and some metals' were off by as large a share or more. A small shift whose initial- and final-state parts nearly cancel can be off by a larger one. A member with unlike atoms of an element gives the sort that its note names. Unless the quantity names an element, that atom can be of another element from one member to the next, as the one that binds comes first. Outside metals each face has its own zero, its vacuum level, so a change of binding energy between faces includes that of their potentials, and spectra wouldn't show it as it stands. Members can differ in their site and coverage, and their own records have the known errors."], "members": [{"member": "bare Al(111)", "note": "1s of C in Hf(NEtMe)4, bonded to 3 H and C; counted from free Hf(NEtMe)4's C bonded to 3 H and C; its own record has a doubt; its sort is unchecked against measurements. With a hole in every cell the work function is under 2 eV, so the species probably draws too many electrons.", "r²SCAN": -0.43, "RPBE": -0.5, "PBEsol": -0.43}, {"member": "bare Cu(111)", "note": "1s of C in Hf(NEtMe)4, bonded to 3 H and C; counted from free Hf(NEtMe)4's C bonded to 3 H and C; its own record has a doubt; its sort is unchecked against measurements. With a hole in every cell the work function is under 2 eV, so the species probably draws too many electrons.", "r²SCAN": 0.46, "RPBE": 0.2, "PBEsol": 0.43}, {"member": "bare Mo(110)", "note": "1s of C in Hf(NEtMe)4, bonded to 3 H and C; counted from free Hf(NEtMe)4's C bonded to 3 H and C; its own record has a doubt; its sort is unchecked against measurements", "r²SCAN": -0.03, "RPBE": -0.19, "PBEsol": -0.01}, {"member": "bare Ru(0001)", "note": "1s of C in Hf(NEtMe)4, bonded to 3 H and C; counted from free Hf(NEtMe)4's C bonded to 3 H and C; its sort is unchecked against measurements", "r²SCAN": -0.33, "RPBE": -0.5, "PBEsol": -0.32}, {"member": "bare W(110)", "note": "1s of C in Hf(NEtMe)4, bonded to 3 H and C; counted from free Hf(NEtMe)4's C bonded to 3 H and C; its own record has a doubt; its sort is unchecked against measurements. With a hole in every cell the work function is under 2 eV, so the species probably draws too many electrons.", "r²SCAN": 0.2, "RPBE": 0.01, "PBEsol": 0.15}, {"member": "bare Ir(111)", "note": "1s of C in Hf(NEtMe)4, bonded to 3 H and C; counted from free Hf(NEtMe)4's C bonded to 3 H and C; its own record has a doubt; its sort is unchecked against measurements. With a hole in every cell the work function is under 2 eV, so the species probably draws too many electrons.", "r²SCAN": 0.45, "RPBE": 0.44, "PBEsol": 0.59}], "agreement": {"margin": 0.1, "all methods": {"on_each_member's_sign": {"agree": 4, "disagree": 0, "too_close_to_tell": 2}, "on_each_pair's_order": {"agree": 13, "disagree": 0, "too_close_to_tell": 2}}, "RPBE against r²SCAN": {"on_each_member's_sign": {"agree": 4, "disagree": 0, "too_close_to_tell": 2}, "on_each_pair's_order": {"agree": 13, "disagree": 0, "too_close_to_tell": 2}, "mean_difference": -0.143, "mean_absolute_difference_as_percent_of_the_mean_size": 45.3, "mean_absolute_difference_in_changes_between_members_as_percent_of_their_mean_size": 23.1}, "PBEsol against r²SCAN": {"on_each_member's_sign": {"agree": 5, "disagree": 0, "too_close_to_tell": 1}, "on_each_pair's_order": {"agree": 13, "disagree": 0, "too_close_to_tell": 2}, "mean_difference": 0.015, "mean_absolute_difference_as_percent_of_the_mean_size": 13.2, "mean_absolute_difference_in_changes_between_members_as_percent_of_their_mean_size": 15.8}}}, {"quantity": "shift from the substrate's own line, of a surface atom that the species has changed, in eV", "methods_and_checks": ["Plane-wave PAW DFT in VASP 6.6.1, as the difference of total energies with and without a core hole, corrected on a surface for the hole's periodic images. Each functional takes the same structure, which r²SCAN+rVV10 in our DFT code relaxed, mostly from a learned potential's proposal. Each element's binding energies are tied to one measured line, so the functionals' agreement on their size shows little, and it's their changes between members that test them. The runs have a frozen core, and on our test molecules r²SCAN's 2p shifts of Al, Si, P and S were on average 6 to 7% larger than all-electron PySCF's, by up to 0.6 eV, and some metals' were off by as large a share or more. A small shift whose initial- and final-state parts nearly cancel can be off by a larger one. A member with unlike atoms of an element gives the sort that its note names. Unless the quantity names an element, that atom can be of another element from one member to the next, as the one that binds comes first. Outside metals each face has its own zero, its vacuum level, so a change of binding energy between faces includes that of their potentials, and spectra wouldn't show it as it stands. Members can differ in their site and coverage, and their own records have the known errors."], "members": [{"member": "bare Al(111)", "note": "2p3/2 of surface Al bonded to 6 Al, and to N of the species; its sort is unchecked against measurements", "r²SCAN": 0.33, "RPBE": 0.37, "PBEsol": 0.36}, {"member": "bare Cu(111)", "note": "2p3/2 of surface Cu bonded to 9 Cu, and to N of the species; its sort is unchecked against measurements", "r²SCAN": -0.24, "RPBE": -0.24, "PBEsol": -0.25}, {"member": "bare Mo(110)", "note": "3d5/2 of surface Mo bonded to 10 Mo, and to N of the species; its sort is unchecked against measurements", "r²SCAN": -0.12, "RPBE": -0.14, "PBEsol": -0.13}, {"member": "bare Ru(0001)", "note": "3d5/2 of surface Ru bonded to 9 Ru, and to N and Hf of the species; its sort is unchecked against measurements", "r²SCAN": -0.28, "RPBE": -0.27, "PBEsol": -0.25}, {"member": "bare W(110)", "note": "4f7/2 of surface W bonded to 10 W, and to N of the species; its sort is unchecked against measurements", "r²SCAN": -0.1, "RPBE": -0.1, "PBEsol": -0.1}, {"member": "bare Ir(111)", "note": "4f7/2 of surface Ir bonded to 9 Ir, and to N of the species; its own record has a doubt; its sort is unchecked against measurements", "r²SCAN": -0.15, "RPBE": -0.16, "PBEsol": -0.15}], "agreement": {"margin": 0.1, "all methods": {"on_each_member's_sign": {"agree": 5, "disagree": 0, "too_close_to_tell": 1}, "on_each_pair's_order": {"agree": 8, "disagree": 0, "too_close_to_tell": 7}}, "RPBE against r²SCAN": {"on_each_member's_sign": {"agree": 5, "disagree": 0, "too_close_to_tell": 1}, "on_each_pair's_order": {"agree": 9, "disagree": 0, "too_close_to_tell": 6}, "mean_difference": 0.00333, "mean_absolute_difference_as_percent_of_the_mean_size": 6.6, "mean_absolute_difference_in_changes_between_members_as_percent_of_their_mean_size": 10.3}, "PBEsol against r²SCAN": {"on_each_member's_sign": {"agree": 5, "disagree": 0, "too_close_to_tell": 1}, "on_each_pair's_order": {"agree": 9, "disagree": 0, "too_close_to_tell": 6}, "mean_difference": 0.00667, "mean_absolute_difference_as_percent_of_the_mean_size": 6.6, "mean_absolute_difference_in_changes_between_members_as_percent_of_their_mean_size": 9.1}}}]}